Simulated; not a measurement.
{"formula": "(CH3NH3)2AgRuCl6", "space_group": "P-1", "property": "magnetic ground state among collinear orders", "method": {"name": "r²SCAN+rVV10", "program": "dft", "known_error": "On insulators without a U in our tests, it told rightly whether a magnet has a net moment or is an antiferromagnet in 124 of 135, missed measured ordered moments by 0.4 μB on average, and gave an order to 9 of 22 that really have none. Its competing phases and elements may have used any of our builds. Put on one zero, their energies agreed within 0.13 meV per atom in nine of ten, but about one magnetic run in fifty ended in another state."}, "notes": ["The moments are spins alone, and a site's is that within a sphere whose radius is about 0.4 of its atom's shortest bond.", "Without a U, the gap in r²SCAN+rVV10 of a compound with moments on an open d shell can be several times too narrow."], "caution": "Some of these results are doubtful; see the notes after them.", "structure": {"cell": {"a": 6.852, "b": 6.965, "c": 6.99, "alpha": 60.32, "beta": 89.07, "gamma": 89.87}, "sites": [["Ag", "1a", 0, 0, 0], ["Ru", "1d", 0.5, 0, 0], ["C", "2i", 0.1163, 0.6613, 0.6686], ["N", "2i", 0.3324, 0.6701, 0.6646], ["H", "2i", 0.0632, 0.8138, 0.5314], ["H", "2i", 0.0639, 0.6444, 0.8237], ["H", "2i", 0.0712, 0.5201, 0.6535], ["H", "2i", 0.3807, 0.8021, 0.6786], ["H", "2i", 0.3884, 0.6862, 0.5203], ["H", "2i", 0.3895, 0.5289, 0.7917], ["Cl", "2i", 0.2886, 0.134, 0.6915], ["Cl", "2i", 0.2946, 0.175, 0.1424], ["Cl", "2i", 0.2975, 0.6821, 0.179]], "relaxed_in": "r²SCAN+rVV10", "starting_structure": "a calculated one from the Open Quantum Materials Database"}, "values": {"magnetic_order": "antiferromagnetic", "kind_of_order_is_decided_in_this_method": true, "net_moment_μB_per_formula_unit": 0.0, "site_moments_μB": {"Ru": [0.72, -0.72]}, "list_of_orders_from_another_structure_or_filling": [{"order": "the ground state's order (spins opposed in all of the Ru–Ru pairs at 6.85 Å, all at 6.97 Å, none at 6.99 Å and all at 7.01 Å)", "energy_meV_per_magnetic_atom": -2.6}, {"order": "spins opposed in all of the Ru–Ru pairs at 6.85 Å, all at 6.97 Å, all at 6.99 Å and none at 7.01 Å", "energy_meV_per_magnetic_atom": -2.4}, {"order": "spins opposed in all of the Ru–Ru pairs at 6.85 Å, none at 6.97 Å, none at 6.99 Å and none at 7.01 Å", "energy_meV_per_magnetic_atom": -1.4}, {"order": "spins opposed in none of the Ru–Ru pairs at 6.85 Å, all at 6.97 Å, none at 6.99 Å and all at 7.01 Å", "energy_meV_per_magnetic_atom": -1.2}, {"order": "parallel spins", "energy_meV_per_magnetic_atom": 0}]}, "ground_state": {"method": "r²SCAN+rVV10", "program": "dft", "energy_above_hull_meV_per_atom": 34}, "notes_on_the_results": {"notes": ["By their coarse meshes of k-points, the list's energies can be several meV off.", "The runs in the list of orders had another structure, spin state or filling of the orbitals than the ground state, so their energies don't measure the coupling of its spins.", "The crystal's relaxation began in space group P-3m1 with 24 atoms in the primitive cell, and didn't keep that symmetry.", "Spins are opposed in all of the Ru–Ru pairs at 6.85 Å and in all at 6.97 Å. The spins form alternating (1 −1 0) layers, 4.6 Å apart. With its spins parallel, the net moment is 1.00 μB per formula unit, which counts the spin outside the spheres too.", "This is the lowest state found from 19 collinear starts. The list's distances and energies, per Ru, are from rougher runs with fewer k-points, on one structure close to the final one. With the two compared states relaxed and with the full k-points, this state lies 2.6 meV per Ru below parallel spins. The list leaves out further states, from −1.1 up.", "The starting structure's symmetry leaves electrons in a partly filled degenerate level, so strains that split it were tried too, and led to this state.", "Parallel spins gain 433 meV per Ru on leaving the crystal's symmetry, under which the electrons share a degenerate level's orbitals equally. That comes from filling some of those orbitals rather than others, together with the distortion, and mostly from the filling if the atoms hardly move. The comparison of the orders allows for it.", "Other spin states of Ru were relaxed from the one that is given, of a net 1 μB per Ru, with any net moment held. They kept its symmetry, so another distortion could lower them. The state of 3 μB lies 888 meV per Ru higher. Holding a net 5 μB per Ru in place of 1 costs 2.2 eV with no atom moved, so that wasn't relaxed.", "The ground state leaves out spin–orbit coupling, which is strong on Ru, and can change or remove the moments, and with them the order and any gap."]}}